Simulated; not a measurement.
{"formula": "RhRuNbO6", "space_group": "P-31c", "property": "electric field gradients and quadrupole couplings", "method": {"name": "r²SCAN", "program": "dft", "known_error": "In our tests on 74 crystals, none a known magnet or with a U, 83 quadrupole couplings lay typically 10% from the measured ones, but small ones can be far off, and in four salts with nearly degenerate d orbitals Fe's Mössbauer splittings were mostly 1.6 to 3 times too large."}, "notes": ["The gradients are for atoms at rest. Vzz is the tensor's principal value of largest size. A coupling is the size of eQVzz/h, for the isotope's tabulated quadrupole moment Q (Stone, IAEA, INDC(NDS)-0833, 2021).", "The gradients are those of the magnetic state, whose order, uneven filling of the orbitals or slight distortion can give a site a gradient or an asymmetry that the structure's symmetry forbids. Where it makes a site's atoms differ, the largest is given. An NQR line leaves out the hyperfine field of that order, which would split it.", "The remaining notes are on the crystal's structure and ground state.", "Without a U, r²SCAN can turn an insulating oxide or halide with moments into a metal.", "r²SCAN can give a metal moments that are too large, or that the real one lacks, and can choose the wrong order."], "caution": "Some of these results are doubtful; see the notes after them.", "values": {"sites": {"Rh": {"Vzz_1e21_V_per_m2": -2.97, "asymmetry": 0.0}, "Ru": {"Vzz_1e21_V_per_m2": 6.7, "asymmetry": 0.0, "isotope": "101Ru", "quadrupole_coupling_size_MHz": 74.5, "highest_NQR_line_MHz": 22.4}, "Nb": {"Vzz_1e21_V_per_m2": -2.61, "asymmetry": 0.0, "Vzz_axis": "along c", "isotope": "93Nb", "quadrupole_coupling_size_MHz": 20.2, "highest_NQR_line_MHz": 3.37}, "O": {"Vzz_1e21_V_per_m2": 8.77, "asymmetry": 0.75, "isotope": "17O", "quadrupole_coupling_size_MHz": 5.43, "highest_NQR_line_MHz": 1.5}}}, "structure": {"cell": {"a": 4.965, "c": 9.029}, "sites": [["Rh", "2c", "1/3", "2/3", 0.25], ["Ru", "2b", 0, 0, 0], ["Nb", "2d", "2/3", "1/3", 0.25], ["O", "12i", 0.0095, 0.3307, 0.625]], "relaxed_in": "r²SCAN", "starting_structure": "a calculated one from the Alexandria database"}, "ground_state": {"method": "r²SCAN", "program": "dft", "energy_above_hull_meV_per_atom": 66, "magnetic_order": "ferromagnetic"}, "notes_on_the_results": {"notes": ["By Löwdin's projections, Nb's d orbitals hold 3.13 electrons, and dxy + dx²−y² − (dxz + dyz)/2 − dz² is −0.02, with z along the axis of Vzz. These counts move charge from anions to cations, so they compare only between sites with like neighbours, and to about 0.03 electron. A positive imbalance makes Vzz more positive, but uneven p orbitals, which aren't counted, often outweigh it.", "At Rh, Ru and O, a coarser mesh of k-points may change the gradient by up to a quarter, or by 0.04 × 10²¹ V/m² where it is small.", "The remaining notes are on the crystal's structure and ground state.", "The Ru ions lie on a symmetry axis and, by a rough count from the net moment, may have their d level partly filled. Uniform strains that split it led to no clearly lower state, but no run started from a Jahn–Teller distortion that alternates from ion to ion. So r²SCAN could have missed a gap that needs such a distortion, or an order of the orbitals or charges.", "The ground state leaves out spin–orbit coupling, which is strong on Ru, and can change or remove the moments, and with them the order and any gap."]}, "run_times": {"this_property": ["r²SCAN single point with electric field gradients, 2 runs (18 atoms, spin-polarised): 19 s (600 k-points) and 35 s (1,183 k-points) on 16 vCPUs (AMD EPYC).", "r²SCAN single point (18 atoms, 768 k-points, spin-polarised): 73 s on 16 vCPUs (Intel Xeon).", "Together these used 34 vCPU-minutes."]}}